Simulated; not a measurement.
{"formula": "Mn2TiO4", "space_group": "P4_322", "property": "infrared spectrum", "method": {"name": "r²SCAN+U (U = 1.7 eV on Mn and 1.4 eV on Ti), from the harmonic vibrations at Γ and the Born charges, with those charges from Berry phases, and with the electronic permittivity in HSE06", "program": "dft", "known_error": "In our tests of r²SCAN on 200 measured infrared and Raman lines of 41 crystals, half of the frequencies were within 1.6% and nine in ten within 7%, soft ones worst, but no intensity was compared with a measurement; none of those tests was on a magnet."}, "notes": ["By symmetry, the optical modes are 9A1 + 10B1 + 11B2, seen in Raman spectra alone; 11A2, seen in infrared spectra alone; and 20E, seen in both Raman and infrared spectra.", "Only a few kinds of bond are examined in naming a mode's motion, so it may also stretch others.", "The lines are at their harmonic, transverse frequencies. Stability away from Γ wasn't calculated. Intensities are areas, averaged over directions and for a mole of the formula as it's written. A relative one has the largest as 100, and is null where symmetry forbids the line. Brackets give the direction of the field that is absorbed. Only the main shares of the kinetic energy are given.", "The remaining notes are on the crystal's structure and ground state.", "In our tests on oxides of divalent Mn or Ni, the gap in r²SCAN with a U was mostly too narrow, by up to 1.8 eV.", "r²SCAN+U can choose the wrong magnetic order, or give one to a crystal that really has none."], "caution": "Some of these results are doubtful; see the notes after them.", "values": {"infrared_active_lines": 31, "strongest_line_cm-1": 281, "its_intensity_km_per_mol": 1550, "total_intensity_km_per_mol": 7043, "highest_polar_longitudinal_frequency_cm-1": 704, "lines": [{"frequency_cm-1": 91, "symmetry": "B2", "relative_intensity": null, "raman_active": true, "kinetic_energy": "Mn 51%, Ti 34%, O 15%"}, {"frequency_cm-1": 96, "symmetry": "E (⊥ c)", "relative_intensity": 0, "raman_active": true, "kinetic_energy": "Mn 64%, Ti 28%"}, {"frequency_cm-1": 100, "symmetry": "A2 (∥ c)", "relative_intensity": 0, "raman_active": false, "kinetic_energy": "Mn 57%, Ti 26%, O 18%"}, {"frequency_cm-1": 103, "symmetry": "B1", "relative_intensity": null, "raman_active": true, "kinetic_energy": "Mn 88%"}, {"frequency_cm-1": 119, "symmetry": "A1", "relative_intensity": null, "raman_active": true, "kinetic_energy": "Mn 76%"}, {"frequency_cm-1": 123, "symmetry": "B1", "relative_intensity": null, "raman_active": true, "kinetic_energy": "Mn 49%, Ti 37%"}, {"frequency_cm-1": 147, "symmetry": "A2 (∥ c)", "relative_intensity": 3, "raman_active": false, "kinetic_energy": "Mn 72%, Ti 19%"}, {"frequency_cm-1": 150, "symmetry": "B2", "relative_intensity": null, "raman_active": true, "kinetic_energy": "Mn 82%"}, {"frequency_cm-1": 153, "symmetry": "E (⊥ c)", "relative_intensity": 0, "raman_active": true, "kinetic_energy": "Mn 73%, Ti 21%"}, {"frequency_cm-1": 163, "symmetry": "A2 (∥ c)", "relative_intensity": 3, "raman_active": false, "kinetic_energy": "Mn 84%, O 15%"}, {"frequency_cm-1": 164, "symmetry": "E (⊥ c)", "relative_intensity": 3, "raman_active": true, "kinetic_energy": "Mn 88%"}, {"frequency_cm-1": 170, "symmetry": "E (⊥ c)", "relative_intensity": 0, "raman_active": true, "kinetic_energy": "Mn 71%, Ti 17%"}, {"frequency_cm-1": 174, "symmetry": "B1", "relative_intensity": null, "raman_active": true, "kinetic_energy": "Mn 88%"}, {"frequency_cm-1": 179, "symmetry": "E (⊥ c)", "relative_intensity": 0, "raman_active": true, "kinetic_energy": "Mn 82%"}, {"frequency_cm-1": 180, "symmetry": "B2", "relative_intensity": null, "raman_active": true, "kinetic_energy": "Mn 66%, Ti 25%"}, {"frequency_cm-1": 187, "symmetry": "A1", "relative_intensity": null, "raman_active": true, "kinetic_energy": "Mn 83%, Ti 16%"}, {"frequency_cm-1": 214, "symmetry": "A2 (∥ c)", "relative_intensity": 4, "raman_active": false, "kinetic_energy": "O 47%, Mn 29%, Ti 23%"}, {"frequency_cm-1": 215, "symmetry": "E (⊥ c)", "relative_intensity": 3, "raman_active": true, "kinetic_energy": "Mn 35%, O 34%, Ti 31%"}, {"frequency_cm-1": 245, "symmetry": "A2 (∥ c)", "relative_intensity": 16, "raman_active": false, "kinetic_energy": "O 82%, Mn 17%"}, {"frequency_cm-1": 254, "symmetry": "E (⊥ c)", "relative_intensity": 20, "raman_active": true, "kinetic_energy": "O 69%, Mn 21%"}, {"frequency_cm-1": 254, "symmetry": "B2", "relative_intensity": null, "raman_active": true, "kinetic_energy": "Ti 48%, Mn 45%"}, {"frequency_cm-1": 274, "symmetry": "B1", "relative_intensity": null, "raman_active": true, "kinetic_energy": "Mn 42%, O 41%, Ti 17%"}, {"frequency_cm-1": 276, "symmetry": "B2", "relative_intensity": null, "raman_active": true, "kinetic_energy": "O 87%"}, {"frequency_cm-1": 278, "symmetry": "A1", "relative_intensity": null, "raman_active": true, "kinetic_energy": "O 59%, Ti 27%"}, {"frequency_cm-1": 281, "symmetry": "E (⊥ c)", "relative_intensity": 100, "raman_active": true, "kinetic_energy": "O 55%, Mn 42%"}, {"frequency_cm-1": 282, "symmetry": "A2 (∥ c)", "relative_intensity": 54, "raman_active": false, "kinetic_energy": "Mn 41%, O 34%, Ti 24%"}, {"frequency_cm-1": 298, "symmetry": "B1", "relative_intensity": null, "raman_active": true, "kinetic_energy": "O 84%"}, {"frequency_cm-1": 302, "symmetry": "E (⊥ c)", "relative_intensity": 2, "raman_active": true, "kinetic_energy": "O 69%, Ti 22%"}, {"frequency_cm-1": 304, "symmetry": "A2 (∥ c)", "relative_intensity": 25, "raman_active": false, "kinetic_energy": "O 51%, Mn 26%, Ti 24%", "motion": "stretches Ti–O"}, {"frequency_cm-1": 305, "symmetry": "A1", "relative_intensity": null, "raman_active": true, "kinetic_energy": "O 57%, Ti 24%, Mn 18%"}, {"frequency_cm-1": 309, "symmetry": "B2", "relative_intensity": null, "raman_active": true, "kinetic_energy": "O 85%"}, {"frequency_cm-1": 314, "symmetry": "E (⊥ c)", "relative_intensity": 0, "raman_active": true, "kinetic_energy": "O 72%"}, {"frequency_cm-1": 351, "symmetry": "E (⊥ c)", "relative_intensity": 7, "raman_active": true, "kinetic_energy": "O 84%"}, {"frequency_cm-1": 357, "symmetry": "B2", "relative_intensity": null, "raman_active": true, "kinetic_energy": "O 69%, Mn 19%"}, {"frequency_cm-1": 357, "symmetry": "A1", "relative_intensity": null, "raman_active": true, "kinetic_energy": "O 91%"}, {"frequency_cm-1": 363, "symmetry": "A2 (∥ c)", "relative_intensity": 1, "raman_active": false, "kinetic_energy": "O 71%, Ti 20%"}, {"frequency_cm-1": 365, "symmetry": "B1", "relative_intensity": null, "raman_active": true, "kinetic_energy": "O 68%, Ti 20%"}, {"frequency_cm-1": 373, "symmetry": "E (⊥ c)", "relative_intensity": 44, "raman_active": true, "kinetic_energy": "O 45%, Ti 40%"}, {"frequency_cm-1": 400, "symmetry": "E (⊥ c)", "relative_intensity": 23, "raman_active": true, "kinetic_energy": "O 69%, Ti 23%"}, {"frequency_cm-1": 404, "symmetry": "A2 (∥ c)", "relative_intensity": 0, "raman_active": false, "kinetic_energy": "O 86%"}, {"frequency_cm-1": 418, "symmetry": "E (⊥ c)", "relative_intensity": 0, "raman_active": true, "kinetic_energy": "O 99%", "motion": "stretches Ti–O"}, {"frequency_cm-1": 434, "symmetry": "B2", "relative_intensity": null, "raman_active": true, "kinetic_energy": "O 77%, Ti 21%"}, {"frequency_cm-1": 439, "symmetry": "B1", "relative_intensity": null, "raman_active": true, "kinetic_energy": "O 92%", "motion": "stretches Ti–O"}, {"frequency_cm-1": 450, "symmetry": "E (⊥ c)", "relative_intensity": 26, "raman_active": true, "kinetic_energy": "O 86%", "motion": "stretches Ti–O"}, {"frequency_cm-1": 455, "symmetry": "A1", "relative_intensity": null, "raman_active": true, "kinetic_energy": "O 97%"}, {"frequency_cm-1": 462, "symmetry": "B2", "relative_intensity": null, "raman_active": true, "kinetic_energy": "O 57%, Ti 40%"}, {"frequency_cm-1": 466, "symmetry": "B1", "relative_intensity": null, "raman_active": true, "kinetic_energy": "O 88%"}, {"frequency_cm-1": 478, "symmetry": "A2 (∥ c)", "relative_intensity": 35, "raman_active": false, "kinetic_energy": "O 79%, Ti 17%", "motion": "stretches Ti–O"}, {"frequency_cm-1": 484, "symmetry": "A1", "relative_intensity": null, "raman_active": true, "kinetic_energy": "O 97%"}, {"frequency_cm-1": 487, "symmetry": "B1", "relative_intensity": null, "raman_active": true, "kinetic_energy": "O 94%"}, {"frequency_cm-1": 495, "symmetry": "E (⊥ c)", "relative_intensity": 28, "raman_active": true, "kinetic_energy": "O 82%"}, {"frequency_cm-1": 516, "symmetry": "E (⊥ c)", "relative_intensity": 31, "raman_active": true, "kinetic_energy": "O 94%"}, {"frequency_cm-1": 519, "symmetry": "B2", "relative_intensity": null, "raman_active": true, "kinetic_energy": "O 89%", "motion": "stretches Ti–O"}, {"frequency_cm-1": 522, "symmetry": "A2 (∥ c)", "relative_intensity": 10, "raman_active": false, "kinetic_energy": "O 79%, Ti 17%", "motion": "stretches Ti–O"}, {"frequency_cm-1": 547, "symmetry": "E (⊥ c)", "relative_intensity": 9, "raman_active": true, "kinetic_energy": "O 85%", "motion": "stretches Ti–O"}, {"frequency_cm-1": 559, "symmetry": "A1", "relative_intensity": null, "raman_active": true, "kinetic_energy": "O 87%", "motion": "stretches Ti–O"}, {"frequency_cm-1": 600, "symmetry": "E (⊥ c)", "relative_intensity": 2, "raman_active": true, "kinetic_energy": "O 88%", "motion": "stretches Ti–O"}, {"frequency_cm-1": 611, "symmetry": "B2", "relative_intensity": null, "raman_active": true, "kinetic_energy": "O 90%", "motion": "stretches Ti–O"}, {"frequency_cm-1": 634, "symmetry": "B1", "relative_intensity": null, "raman_active": true, "kinetic_energy": "O 99%", "motion": "stretches Ti–O"}, {"frequency_cm-1": 665, "symmetry": "E (⊥ c)", "relative_intensity": 2, "raman_active": true, "kinetic_energy": "O 93%", "motion": "stretches Ti–O"}, {"frequency_cm-1": 677, "symmetry": "A1", "relative_intensity": null, "raman_active": true, "kinetic_energy": "O 97%", "motion": "stretches Ti–O"}]}, "structure": {"cell": {"a": 6.168, "c": 8.59}, "sites": [["Mn", "4a", 0, 0.2528, 0], ["Mn", "4c", 0.2512, 0.2512, 0.625], ["Ti", "4b", 0.5, 0.245, 0], ["O", "8d", 0.0354, 0.2716, 0.2538], ["O", "8d", 0.2702, 0.4845, 0.0209]], "relaxed_in": "r²SCAN+U (U = 1.7 eV on Mn and 1.4 eV on Ti)", "starting_structure": "a calculated one from the Materials Project"}, "ground_state": {"method": "r²SCAN+U", "program": "dft", "energy_above_hull_meV_per_atom": 0, "magnetic_order": "ferrimagnetic"}, "notes_on_the_results": {"notes": ["The field's k-mesh was a little too coarse. So HSE06's response is corrected by half of the change that PBEsol+U shows from that mesh to a converged one, since HSE06's electronic permittivity changed by about that share in our tests. Uncorrected, the mean electronic permittivity is 4.56. In our tests HSE06's electronic permittivity was 5% below the measured one in MnO, and 7 to 25% below PBEsol+U's in four oxides.", "The Born charges, as means over directions and each element's atoms, are 2.36 for Mn, 5.12 for Ti and −2.46 for O. A line's dipole needn't follow from the mean Born charges, since their principal values run from 1.70 to 3.19 for Mn, from 4.27 to 6.27 for Ti and from −3.47 to −1.69 for O."]}, "run_times": {"this_property": ["r²SCAN+U finite-difference Γ-point phonons with their ground state (28 atoms, 54 k-points, spin-polarised): 81 s on one H100 GPU.", "r²SCAN+U single point with Berry-phase polarisation, 8 runs (28 atoms, 100 k-points, spin-polarised): 13 to 25 s each on one H100 GPU, summing to 3.1 min.", "r²SCAN+U single point with Berry-phase polarisation, 14 runs (28 atoms, 100 k-points, spin-polarised): 2.1 to 7.8 min each on 16 vCPUs, summing to 49 min.", "HSE06 single point (28 atoms, 18 k-points, spin-polarised): 71 s on 16 vCPUs (Intel Xeon).", "HSE06 DFPT permittivity and Born charges with their ground state (28 atoms, 18 k-points, spin-polarised): 23 min on 32 vCPUs (Intel Xeon).", "PBEsol+U single point, 2 runs (28 atoms, spin-polarised): 26 s (36 k-points) and 33 s (108 k-points) on 4 vCPUs.", "PBEsol+U single point with band energies, 2 runs (28 atoms, 108 k-points, spin-polarised): 57 s (bands at 3 k-points) and 1.8 min (bands at 42 k-points) on 4 vCPUs (Intel Xeon).", "PBEsol+U DFPT permittivity and Born charges with their ground state (28 atoms, 18 k-points, spin-polarised): 6.3 min on 4 vCPUs (AMD EPYC 9R45).", "PBEsol+U DFPT permittivity and Born charges with their ground state (28 atoms, 54 k-points, 192-point k-mesh for the field's response in a reduced basis, spin-polarised): 4.2 min on 32 vCPUs (AMD EPYC).", "Together these used 28 vCPU-hours and 4.4 min of an H100."]}}